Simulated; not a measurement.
{"formula": "Nb12Zn3Sn", "space_group": "Pmmm", "property": "Bader charges", "method": {"name": "r²SCAN, with Bader's analysis of the density", "program": "our DFT code", "known_error": "In our tests on over 100 crystals, our DFT code's and VASP's mean charges of an element differed by 0.01 e in the median, and by about 0.3 e at most, in perchlorates, where our DFT code's match a calculation with all the electrons."}, "notes": ["Sites are numbered by element in the order of the structure's list, and are given only where an element's atoms differ by 0.05 e or more.", "A Bader charge is not an oxidation state: in a salt it's usually smaller, and in an alloy it also counts how the atoms share the space.", "Our own script averages the atoms' charges, and gives any maximum of the density on a bond between two like atoms of a non-metal or metalloid to those atoms.", "Electrons between the atoms, as in an electride, count as an atom's unless the density has a maximum there.", "The values leave out spin–orbit coupling."], "structure": {"cell": {"a": 5.189, "b": 5.19, "c": 10.385}, "sites": [["Nb", "2m", 0, 0.2548, 0], ["Nb", "2n", 0, 0.2397, 0.5], ["Nb", "2s", 0.5, 0, 0.1211], ["Nb", "2s", 0.5, 0, 0.3681], ["Nb", "4x", 0.2469, 0.5, 0.2437], ["Zn", "1f", 0.5, 0.5, 0], ["Zn", "2q", 0, 0, 0.2507], ["Sn", "1h", 0.5, 0.5, 0.5]], "relaxed_in": "r²SCAN", "starting_structure": "a calculated one from the Alexandria database"}, "values": {"mean_charges_e": {"Nb": 0.27, "Zn": -0.74, "Sn": -1.02}, "charges_of_unlike_sites_e": {"Nb1": 0.24, "Nb2": 0.29, "Nb3": 0.21, "Nb4": 0.33, "Nb5": 0.27}, "mean_basin_volumes_Å3": {"Nb": 17.4, "Zn": 16.2, "Sn": 21.9}}, "ground_state": {"method": "r²SCAN", "program": "our DFT code", "energy_above_hull_meV_per_atom": 68, "magnetic_order": "none"}, "run_times": {"this_property": ["Our DFT code, r²SCAN single point with Bader charges (16 atoms, 320 k-points): 32 s on 16 vCPUs (Intel Xeon)."]}}